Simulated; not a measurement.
{"formula": "CaYNiSe3", "space_group": "C2/m", "property": "relaxed structure and formation energy", "method": {"name": "r²SCAN", "program": "dft", "known_error": "On magnetic metals in our tests, it missed measured formation enthalpies by 0.08 eV per atom and volumes by 2% on average. Its competing phases and elements may have used any of our builds. Put on one zero, their energies agreed within 0.13 meV per atom in nine of ten, but about one magnetic run in fifty ended in another state."}, "notes": ["A learned potential took the relaxation's first steps, and DFT finished it. No distortion of lower symmetry was looked for, except any that an order of spins or orbitals brings, so the crystal may be unstable against one.", "The hull is built from a list of measured and predicted phases of these elements, in the same method. Most of those were relaxed by a learned potential and then loosely by DFT, which in a few left the potential's cell as it was.", "In our tests the cohesive energies of 22 transition metals missed by 0.4 eV per atom on average, and a compound carries its elements' errors in proportion.", "The states at the Fermi level are averaged over about 0.1 eV.", "A label such as Y1 counts that element's sites, in the structure's order.", "Our list of phases has no other structure of this formula, so none was compared.", "Without a U, r²SCAN can turn an insulating sulfide or selenide with moments into a metal, as r²SCAN did GaV₄S₈ in our tests, though most such metals had no gap in HSE06 either.", "r²SCAN can give a metal moments that are too large, or that the real one lacks, and can choose the wrong order."], "caution": "Some of these results are doubtful; see the notes after them.", "structure": {"cell": {"a": 13.192, "b": 3.98, "c": 10.544, "beta": 93.22}, "sites": [["Ca", "4i", 0.244, 0, 0.2668], ["Y", "2a", 0, 0, 0], ["Y", "2c", 0, 0, 0.5], ["Ni", "4i", 0.4814, 0, 0.7525], ["Se", "4i", 0.0876, 0, 0.7535], ["Se", "4i", 0.3592, 0, 0.9139], ["Se", "4i", 0.3596, 0, 0.5697]], "relaxed_in": "r²SCAN", "before_relaxation": {"source": "a calculated one from the Alexandria database", "space_group": "Cmcm", "cell": {"a": 3.953, "b": 13.255, "c": 10.582}, "sites": [["Ca", "4c", 0, 0.2433, 0.25], ["Y", "4a", 0, 0, 0], ["Ni", "4c", 0, 0.5195, 0.25], ["Se", "4c", 0, 0.914, 0.25], ["Se", "8f", 0, 0.3575, 0.5776]]}}, "values": {"formation_energy_eV_per_atom": -1.655, "energy_above_hull_meV_per_atom": 96, "cohesive_energy_eV_per_atom": 4.73, "band_gap_eV": 0.0, "states_at_fermi_level_per_eV_per_atom": 0.26, "unenhanced_sommerfeld_coefficient_mJ_per_K2_per_mol_of_atoms": 0.62, "density_g_per_cm3": 5.1, "volume_Å3_per_atom": 23.03, "magnetic_order": "antiferromagnetic", "kind_of_order_is_decided_in_this_method": false, "net_moment_μB_per_formula_unit": 0.0, "dimensions_of_bonding": 3, "is_polar": false, "nearest_neighbours_Å": {"Ni–Se": 2.41, "Y–Se": 2.84, "Ca–Se": 3.0}, "neighbours": {"Ca": "7 Se (6 at 3.00 to 3.03 and 1 at 3.46 Å) [1 more Se at 4.10 Å]", "Y1": "6 Se (4 at 2.84 and 2 at 2.90 Å) and 4 Ni at 3.28 Å [YSe₆ octahedron]", "Y2": "6 Se (4 at 2.84 and 2 at 2.85 Å) [YSe₆ octahedron]", "Ni": "4 Se (1 at 2.41, 2 at 2.43 and 1 at 2.44 Å) and 4 Y (2 at 3.28 and 2 at 3.34 Å) [NiSe₄ tetrahedron, angles 97 to 114°]", "Se1": "2 Ni at 2.43 Å (110° apart), 2 Y at 2.85 and 2.90 Å and 2 Ca at 3.00 Å", "Se2": "1 Ni at 2.41 Å, 2 Y at 2.84 Å and 2 Ca at 3.03 Å", "Se3": "1 Ni at 2.44 Å, 2 Y at 2.84 Å and 3 Ca (2 at 3.01 and 1 at 3.46 Å)"}, "shortest_distances_of_other_pairs_Å": {"Ca–Ni": 3.57, "Ca–Ca": 3.98, "Y–Y": 3.98, "Ni–Ni": 3.98}, "lowest_mixture_of_other_formulas": [{"formula": "Y2Se3", "space_group": "Fddd", "share_of_atoms": 0.417, "formation_energy_eV_per_atom": -2.198, "structure_is_from": "the Materials Project"}, {"formula": "CaSe", "space_group": "Fm-3m", "share_of_atoms": 0.333, "formation_energy_eV_per_atom": -2.324, "structure_is_from": "the Materials Project"}, {"formula": "Ni3Se2", "space_group": "R32", "share_of_atoms": 0.208, "formation_energy_eV_per_atom": -0.289, "structure_is_from": "the Materials Project"}, {"formula": "Ni", "share_of_atoms": 0.042}], "energy_above_that_mixture_meV_per_atom": 96}, "notes_on_the_results": {"notes": ["The crystal's relaxation began in space group Cmcm with 12 atoms in the primitive cell, and didn't keep that symmetry.", "Through its 7 Se, Ca shares faces with 2 Ca, edges with 2 Ca, 4 Y and 3 Ni, and corners with 6 Y and 3 Ni. Through its 6 Se, Y1 shares edges with 2 Ca, 2 Y and 4 Ni, and corners with 8 Ca and 2 Y (Y–Se–Y 133°). Through its 6 Se, Y2 shares edges with 6 Ca, 2 Y and 4 Ni, and corners with 4 Ca and 2 Y (Y–Se–Y 133°). Through its 4 Se, Ni shares edges with 3 Ca and 4 Y, and corners with 3 Ca and 2 Ni (Ni–Se–Ni 110°).", "The formation energy is relative to fcc Ca, hcp Y (ferromagnetic in r²SCAN, unlike the real metal; the moments lower that metal by about 40 meV per Y atom), ferromagnetic fcc Ni and trigonal Se.", "The magnetic order is undecided, since the lowest states are too close to rank with confidence.", "Against the structure on which the magnetic orders were first compared, the lowest one's relaxation strains the crystal by up to 2.8% and shifts atoms by up to 0.18 Å."]}, "run_times": {"relaxation_and_ground_state": ["The learned potential PET-OMat, first guess at the structure, which DFT may not use (12 atoms): 6 s on 4 vCPUs (AMD EPYC).", "r²SCAN single point, 2 runs (12 atoms): 26 s (160 k-points, light settings) and 28 s (48 k-points, spin-polarised) on 4 vCPUs (Intel Xeon).", "r²SCAN single point, 13 runs (spin-polarised): from 10 s (12 atoms, 160 k-points, light settings) to 5.9 min (24 atoms, 96 k-points, light settings) on 16 vCPUs, summing to 15 min.", "r²SCAN relaxation, 2 runs (spin-polarised): 18 s (12 atoms, 180 k-points, 6 steps) and 2.9 min (24 atoms, 80 k-points, 7 steps) on 16 vCPUs.", "r²SCAN single point, 3 runs (24 atoms, 216 k-points, spin-polarised): 7.9 to 20 min each on 4 vCPUs (Intel Xeon), summing to 37 min.", "r²SCAN single point, 2 runs (24 atoms, 432 k-points, spin-polarised): 6.2 to 7.2 min each on 16 vCPUs (Intel Xeon).", "r²SCAN relaxation (24 atoms, 80 k-points, spin-polarised, 5 steps): 2.1 min on 16 vCPUs (Intel Xeon).", "r²SCAN single point with band energies (24 atoms, 216 k-points, bands at 125 k-points, spin-polarised): 2.6 min on 16 vCPUs (AMD EPYC).", "Together these used 12 vCPU-hours."]}}